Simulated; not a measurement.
{"material": "amorphous In₀.₆Hf₀.₄O₁.₇ on GaN", "family": "amorphous insulators on GaN and silicon carbide", "design": {"channel": "GaN", "host": "In", "guest": "Hf", "share": 0.4, "nitrogen": 0}, "what": "one periodic stack of amorphous In₀.₆Hf₀.₄O₁.₇ and GaN(0001), with two interfaces", "formula": "Ga120Hf17In26H18N120O82", "method": "Quenched from the melt with the learned potential PET-MAD, and partly relaxed in r²SCAN with the channel's inner planes held. The barriers use this stack's line-up, HSE06 edges for the channel, and dielectric-dependent PBE0 edges for the vibrating glass. The channel is two mirrored halves, whose backs are capped with hydrogen and face each other across a gap.", "check_against_measurements": {"summary": "Barriers for holes were compared with 18 photoemission values from three groups, mostly of simple oxides on GaN. A change of insulator within one group's values was 0.63 eV off, against 1.03 eV for predicting no change, but among the metal oxides alone it was hardly better than predicting no change. Barriers for electrons failed the same check (1.6 eV off, no better than no change), and oxynitrides, the interface's own dipole and the other properties are unchecked.", "properties": {"barrier for holes": {"bar": "missed, with an error in a change of 0.63 eV, where 0.5 was allowed and predicting no change gives 1.03", "least_change_taken_as_resolved": "0.65 eV"}}, "failed": {"barrier for electrons": "an error in a change of 1.63 eV, against a bar of 0.50 and 1.60 for predicting no change"}}, "known_limit": "Against 12 measured cases on GaN and SiC, ten of this method's conduction edges were within about 0.8 eV, as often high as low. MgO's was about 3 eV too low, and that of an oxide of Al and Ti 1.5 eV too high. So a change in the barrier for electrons between insulators was no better than predicting none.", "caveats": ["By our own rule, a cell is partly crystallised if its cations' strongest Bragg peak is over half a perfect crystal's. Glassy ones have 0.15 to 0.4 of it, and some lie between.", "The hybrid's gaps of these glasses can miss those of real films by about 2 eV either way. Silica's is 9.9 eV against a measured 8.9 (Afanas'ev and Stesmans, 2000), and MgO's barriers on GaN are 2.3 eV for holes and 0.1 for electrons, against a measured 1.2 and 2.8 (Supardan and colleagues, 2019)."], "quench_ps": 13.8, "partly_crystallised": false, "strongest_bragg_peak_of_the_cations": 0.314, "barriers_ev": {"electrons": -1.034, "holes": 1.649}, "r2scan_gap_at_one_k_point_ev": 1.629, "largest_force_left_ev_angstrom": 0.044, "structure_from_learned_potential": {"lattice_angstrom": [[9.567, 5.524, 0.0], [-9.567, 5.524, 0.0], [0.0, 0.0, 46.607]], "sites_fractional": [["Ga", 0.9981, 0.5002, 0.6009], ["Ga", 0.1618, 0.8298, 0.6009], ["Ga", 0.0002, 0.998, 0.6031], ["Ga", 0.1679, 0.3321, 0.6012], ["Ga", 0.3315, 0.6647, 0.6014], ["Ga", 0.3303, 0.1636, 0.6019], ["Ga", 0.4988, 0.4997, 0.6022], ["Ga", 0.6668, 0.8335, 0.6013], ["Ga", 0.4957, 0.0019, 0.6011], ["Ga", 0.6703, 0.3354, 0.6028], ["Ga", 0.8333, 0.6662, 0.6031], ["Ga", 0.829, 0.1596, 0.6012], ["N", 0.1664, 0.665, 0.5878], ["N", 0.3296, 0.9984, 0.5873], ["N", 0.1669, 0.1657, 0.588], ["N", 0.3339, 0.4997, 0.5878], ["N", 0.4995, 0.8347, 0.5884], ["N", 0.4995, 0.3324, 0.5891], ["N", 0.6651, 0.6658, 0.5888], ["N", 0.8324, 0.9964, 0.5875], ["N", 0.6647, 0.1662, 0.5884], ["N", 0.8326, 0.5008, 0.5876], ["N", 0.9965, 0.8305, 0.5877], ["N", 0.9978, 0.3302, 0.5884], ["Ga", 0.1667, 0.6666, 0.5462], ["Ga", 0.3327, 1.0, 0.546], ["Ga", 0.1665, 0.1661, 0.5465], ["Ga", 0.3336, 0.4998, 0.5462], ["Ga", 0.5002, 0.8337, 0.5465], ["Ga", 0.5001, 0.3331, 0.547], ["Ga", 0.6669, 0.6665, 0.5467], ["Ga", 0.8338, 0.9995, 0.5463], ["Ga", 0.6665, 0.167, 0.5465], ["Ga", 0.833, 0.5004, 0.5464], ["Ga", 0.9991, 0.8329, 0.5465], ["Ga", 0.9998, 0.3329, 0.5466], ["N", 0.0, 0.5, 0.5325], ["N", 0.1667, 0.8333, 0.5325], ["N", 0.0, 0.0, 0.5325], ["N", 0.1667, 0.3333, 0.5325], ["N", 0.3333, 0.6667, 0.5325], ["N", 0.3333, 0.1667, 0.5325], ["N", 0.5, 0.5, 0.5325], ["N", 0.6667, 0.8333, 0.5325], ["N", 0.5, 0.0, 0.5325], ["N", 0.6667, 0.3333, 0.5325], ["N", 0.8333, 0.6667, 0.5325], ["N", 0.8333, 0.1667, 0.5325], ["Ga", 0.0, 0.5, 0.4906], ["Ga", 0.1667, 0.8333, 0.4906], ["Ga", 0.0, 0.0, 0.4906], ["Ga", 0.1667, 0.3333, 0.4906], ["Ga", 0.3333, 0.6667, 0.4906], ["Ga", 0.3333, 0.1667, 0.4906], ["Ga", 0.5, 0.5, 0.4906], ["Ga", 0.6667, 0.8333, 0.4906], ["Ga", 0.5, 0.0, 0.4906], ["Ga", 0.6667, 0.3333, 0.4906], ["Ga", 0.8333, 0.6667, 0.4906], ["Ga", 0.8333, 0.1667, 0.4906], ["N", 0.1667, 0.6667, 0.4768], ["N", 0.3333, 1.0, 0.4768], ["N", 0.1667, 0.1667, 0.4768], ["N", 0.3333, 0.5, 0.4768], ["N", 0.5, 0.8333, 0.4768], ["N", 0.5, 0.3333, 0.4768], ["N", 0.6667, 0.6667, 0.4768], ["N", 0.8333, 1.0, 0.4768], ["N", 0.6667, 0.1667, 0.4768], ["N", 0.8333, 0.5, 0.4768], ["N", 0.0, 0.8333, 0.4768], ["N", 1.0, 0.3333, 0.4768], ["Ga", 0.1667, 0.6667, 0.4348], ["Ga", 0.3333, 1.0, 0.4348], ["Ga", 0.1667, 0.1667, 0.4348], ["Ga", 0.3333, 0.5, 0.4348], ["Ga", 0.5, 0.8333, 0.4348], ["Ga", 0.5, 0.3333, 0.4348], ["Ga", 0.6667, 0.6667, 0.4348], ["Ga", 0.8333, 1.0, 0.4348], ["Ga", 0.6667, 0.1667, 0.4348], ["Ga", 0.8333, 0.5, 0.4348], ["Ga", 0.0, 0.8333, 0.4348], ["Ga", 1.0, 0.3333, 0.4348], ["N", 0.0, 0.5, 0.4211], ["N", 0.1667, 0.8333, 0.4211], ["N", 0.0, 0.0, 0.4211], ["N", 0.1667, 0.3333, 0.4211], ["N", 0.3333, 0.6667, 0.4211], ["N", 0.3333, 0.1667, 0.4211], ["N", 0.5, 0.5, 0.4211], ["N", 0.6667, 0.8333, 0.4211], ["N", 0.5, 0.0, 0.4211], ["N", 0.6667, 0.3333, 0.4211], ["N", 0.8333, 0.6667, 0.4211], ["N", 0.8333, 0.1667, 0.4211], ["Ga", 0.0, 0.5, 0.3791], ["Ga", 0.1667, 0.8333, 0.3791], ["Ga", 0.0, 0.0, 0.3791], ["Ga", 0.1667, 0.3333, 0.3791], ["Ga", 0.3333, 0.6667, 0.3791], ["Ga", 0.3333, 0.1667, 0.3791], ["Ga", 0.5, 0.5, 0.3791], ["Ga", 0.6667, 0.8333, 0.3791], ["Ga", 0.5, 0.0, 0.3791], ["Ga", 0.6667, 0.3333, 0.3791], ["Ga", 0.8333, 0.6667, 0.3791], ["Ga", 0.8333, 0.1667, 0.3791], ["N", 0.1667, 0.6667, 0.3654], ["N", 0.3333, 1.0, 0.3654], ["N", 0.1667, 0.1667, 0.3654], ["N", 0.3333, 0.5, 0.3654], ["N", 0.5, 0.8333, 0.3654], ["N", 0.5, 0.3333, 0.3654], ["N", 0.6667, 0.6667, 0.3654], ["N", 0.8333, 1.0, 0.3654], ["N", 0.6667, 0.1667, 0.3654], ["N", 0.8333, 0.5, 0.3654], ["N", 0.0, 0.8333, 0.3654], ["N", 1.0, 0.3333, 0.3654], ["H", 0.3333, 1.0, 0.3435], ["H", 0.1667, 0.1667, 0.3435], ["H", 0.3333, 0.5, 0.3435], ["H", 0.5, 0.8333, 0.3435], ["H", 0.6667, 0.6667, 0.3435], ["H", 0.6667, 0.1667, 0.3435], ["H", 0.8333, 0.5, 0.3435], ["H", 0.0, 0.8333, 0.3435], ["H", 1.0, 0.3333, 0.3435], ["Ga", 0.0021, 0.4979, 0.9986], ["Ga", 0.1671, 0.8326, 0.0008], ["Ga", 0.0057, 0.0019, 1.0], ["Ga", 0.1632, 0.3311, 0.0004], ["Ga", 0.3401, 0.6679, 0.9985], ["Ga", 0.3361, 0.1696, 0.9986], ["Ga", 0.5024, 0.5009, 0.9988], ["Ga", 0.6713, 0.8345, 0.999], ["Ga", 0.4994, 0.0012, 0.0018], ["Ga", 0.6691, 0.3338, 0.0023], ["Ga", 0.8326, 0.6635, 0.0003], ["Ga", 0.8284, 0.1662, 0.9996], ["N", 0.1711, 0.6645, 0.0129], ["N", 0.3322, 0.0007, 0.014], ["N", 0.1696, 0.1685, 0.0142], ["N", 0.3344, 0.4992, 0.0124], ["N", 0.5045, 0.8351, 0.0135], ["N", 0.5029, 0.3372, 0.0139], ["N", 0.6677, 0.6674, 0.0137], ["N", 0.8357, 0.0022, 0.0127], ["N", 0.6649, 0.1658, 0.015], ["N", 0.8377, 0.4999, 0.0143], ["N", 0.999, 0.8307, 0.0138], ["N", 0.9964, 0.331, 0.014], ["Ga", 0.1674, 0.6658, 0.055], ["Ga", 0.333, 0.0006, 0.0556], ["Ga", 0.1674, 0.167, 0.0555], ["Ga", 0.3338, 0.5, 0.0549], ["Ga", 0.5006, 0.8331, 0.0554], ["Ga", 0.4998, 0.3339, 0.0554], ["Ga", 0.6667, 0.6666, 0.0553], ["Ga", 0.8337, 0.0004, 0.055], ["Ga", 0.6669, 0.1666, 0.0563], ["Ga", 0.8346, 0.5002, 0.0557], ["Ga", 0.9997, 0.8329, 0.0555], ["Ga", 0.9994, 0.3333, 0.0554], ["N", 0.0, 0.5, 0.0695], ["N", 0.1667, 0.8333, 0.0695], ["N", 0.0, 0.0, 0.0695], ["N", 0.1667, 0.3333, 0.0695], ["N", 0.3333, 0.6667, 0.0695], ["N", 0.3333, 0.1667, 0.0695], ["N", 0.5, 0.5, 0.0695], ["N", 0.6667, 0.8333, 0.0695], ["N", 0.5, 0.0, 0.0695], ["N", 0.6667, 0.3333, 0.0695], ["N", 0.8333, 0.6667, 0.0695], ["N", 0.8333, 0.1667, 0.0695], ["Ga", 0.0, 0.5, 0.1114], ["Ga", 0.1667, 0.8333, 0.1114], ["Ga", 0.0, 0.0, 0.1114], ["Ga", 0.1667, 0.3333, 0.1114], ["Ga", 0.3333, 0.6667, 0.1114], ["Ga", 0.3333, 0.1667, 0.1114], ["Ga", 0.5, 0.5, 0.1114], ["Ga", 0.6667, 0.8333, 0.1114], ["Ga", 0.5, 0.0, 0.1114], ["Ga", 0.6667, 0.3333, 0.1114], ["Ga", 0.8333, 0.6667, 0.1114], ["Ga", 0.8333, 0.1667, 0.1114], ["N", 0.1667, 0.6667, 0.1252], ["N", 0.3333, 1.0, 0.1252], ["N", 0.1667, 0.1667, 0.1252], ["N", 0.3333, 0.5, 0.1252], ["N", 0.5, 0.8333, 0.1252], ["N", 0.5, 0.3333, 0.1252], ["N", 0.6667, 0.6667, 0.1252], ["N", 0.8333, 1.0, 0.1252], ["N", 0.6667, 0.1667, 0.1252], ["N", 0.8333, 0.5, 0.1252], ["N", 0.0, 0.8333, 0.1252], ["N", 1.0, 0.3333, 0.1252], ["Ga", 0.1667, 0.6667, 0.1672], ["Ga", 0.3333, 1.0, 0.1672], ["Ga", 0.1667, 0.1667, 0.1672], ["Ga", 0.3333, 0.5, 0.1672], ["Ga", 0.5, 0.8333, 0.1672], ["Ga", 0.5, 0.3333, 0.1672], ["Ga", 0.6667, 0.6667, 0.1672], ["Ga", 0.8333, 1.0, 0.1672], ["Ga", 0.6667, 0.1667, 0.1672], ["Ga", 0.8333, 0.5, 0.1672], ["Ga", 0.0, 0.8333, 0.1672], ["Ga", 1.0, 0.3333, 0.1672], ["N", 0.0, 0.5, 0.1809], ["N", 0.1667, 0.8333, 0.1809], ["N", 0.0, 0.0, 0.1809], ["N", 0.1667, 0.3333, 0.1809], ["N", 0.3333, 0.6667, 0.1809], ["N", 0.3333, 0.1667, 0.1809], ["N", 0.5, 0.5, 0.1809], ["N", 0.6667, 0.8333, 0.1809], ["N", 0.5, 0.0, 0.1809], ["N", 0.6667, 0.3333, 0.1809], ["N", 0.8333, 0.6667, 0.1809], ["N", 0.8333, 0.1667, 0.1809], ["Ga", 0.0, 0.5, 0.2229], ["Ga", 0.1667, 0.8333, 0.2229], ["Ga", 0.0, 0.0, 0.2229], ["Ga", 0.1667, 0.3333, 0.2229], ["Ga", 0.3333, 0.6667, 0.2229], ["Ga", 0.3333, 0.1667, 0.2229], ["Ga", 0.5, 0.5, 0.2229], ["Ga", 0.6667, 0.8333, 0.2229], ["Ga", 0.5, 0.0, 0.2229], ["Ga", 0.6667, 0.3333, 0.2229], ["Ga", 0.8333, 0.6667, 0.2229], ["Ga", 0.8333, 0.1667, 0.2229], ["N", 0.1667, 0.6667, 0.2366], ["N", 0.3333, 1.0, 0.2366], ["N", 0.1667, 0.1667, 0.2366], ["N", 0.3333, 0.5, 0.2366], ["N", 0.5, 0.8333, 0.2366], ["N", 0.5, 0.3333, 0.2366], ["N", 0.6667, 0.6667, 0.2366], ["N", 0.8333, 1.0, 0.2366], ["N", 0.6667, 0.1667, 0.2366], ["N", 0.8333, 0.5, 0.2366], ["N", 0.0, 0.8333, 0.2366], ["N", 1.0, 0.3333, 0.2366], ["H", 0.3333, 1.0, 0.2585], ["H", 0.1667, 0.1667, 0.2585], ["H", 0.3333, 0.5, 0.2585], ["H", 0.5, 0.8333, 0.2585], ["H", 0.6667, 0.6667, 0.2585], ["H", 0.6667, 0.1667, 0.2585], ["H", 0.8333, 0.5, 0.2585], ["H", 0.0, 0.8333, 0.2585], ["H", 1.0, 0.3333, 0.2585], ["Hf", 0.5419, 0.6903, 0.9313], ["Hf", 0.3484, 0.042, 0.8228], ["O", 0.8948, 0.831, 0.7945], ["O", 0.5492, 0.5644, 0.7448], ["O", 0.504, 0.985, 0.9044], ["O", 0.8172, 0.8338, 0.6946], ["O", 0.8471, 0.0597, 0.8509], ["O", 0.6955, 0.8799, 0.904], ["O", 0.3874, 0.6935, 0.959], ["O", 0.0209, 0.6143, 0.7963], ["In", 0.1423, 0.5435, 0.8151], ["In", 0.3439, 0.8393, 0.9396], ["O", 0.9919, 0.1456, 0.9172], ["O", 0.3722, 0.4369, 0.8571], ["O", 0.5437, 0.7331, 0.7971], ["O", 0.8392, 0.6365, 0.7589], ["O", 0.9977, 0.1816, 0.6913], ["O", 0.9488, 0.8088, 0.9134], ["O", 0.6789, 0.3446, 0.6421], ["In", 0.9858, 0.8297, 0.7144], ["O", 0.8457, 0.3281, 0.6925], ["Hf", 0.8602, 0.4708, 0.7652], ["O", 0.0293, 0.0054, 0.9614], ["O", 0.1756, 0.0234, 0.803], ["O", 0.3493, 0.671, 0.7383], ["O", 0.7174, 0.8361, 0.7498], ["In", 0.8637, 0.0356, 0.7618], ["O", 0.9998, 0.1464, 0.7992], ["O", 0.2366, 0.1128, 0.8978], ["In", 0.5042, 0.3208, 0.6627], ["Hf", 0.6896, 0.0272, 0.8791], ["O", 0.8175, 0.6515, 0.6422], ["O", 0.5002, 0.6826, 0.6887], ["O", 0.7943, 0.341, 0.7989], ["O", 0.6873, 0.8307, 0.959], ["O", 0.1281, 0.3166, 0.9616], ["Hf", 0.2857, 0.9708, 0.665], ["O", 0.5263, 0.0966, 0.8039], ["O", 0.4948, 0.4964, 0.643], ["O", 0.8298, 0.1842, 0.7419], ["In", 0.8709, 0.9385, 0.9318], ["O", 0.3679, 0.2902, 0.7561], ["O", 0.1737, 0.3467, 0.6407], ["O", 0.8258, 0.1438, 0.6407], ["O", 0.1289, 0.8112, 0.7445], ["In", 0.4081, 0.2976, 0.8839], ["O", 0.0027, 0.4871, 0.9587], ["O", 0.0377, 0.0256, 0.7437], ["Hf", 0.5531, 0.8018, 0.726], ["O", 0.4457, 0.2325, 0.8427], ["O", 0.7283, 0.0281, 0.7957], ["O", 0.4978, 0.1959, 0.7012], ["In", 0.8574, 0.9983, 0.6654], ["O", 0.8431, 0.5223, 0.9101], ["O", 0.3237, 0.3849, 0.9131], ["In", 0.6449, 0.3528, 0.8257], ["O", 0.7988, 0.1759, 0.96], ["In", 0.6521, 0.1528, 0.7168], ["Hf", 0.3647, 0.812, 0.8736], ["Hf", 0.8421, 0.2029, 0.821], ["O", 0.6643, 0.3272, 0.9623], ["O", 0.0266, 0.4937, 0.7449], ["Hf", 0.0863, 0.8107, 0.7843], ["O", 0.0539, 0.4322, 0.9005], ["O", 0.0085, 0.0011, 0.6412], ["O", 0.7205, 0.2104, 0.8519], ["In", 0.8485, 0.5094, 0.6684], ["O", 0.3415, 0.152, 0.642], ["O", 0.3371, 0.8393, 0.6887], ["In", 0.9889, 0.3245, 0.6572], ["In", 0.9448, 0.9703, 0.8284], ["O", 0.655, 0.4911, 0.6919], ["O", 0.3546, 0.6702, 0.6408], ["O", 0.5368, 0.9115, 0.8499], ["O", 0.354, 0.1954, 0.9605], ["O", 0.9905, 0.4951, 0.6402], ["In", 0.8747, 0.396, 0.8769], ["Hf", 0.6605, 0.4768, 0.9369], ["O", 0.6627, 0.8373, 0.6423], ["In", 0.1292, 0.9114, 0.8875], ["Hf", 0.9955, 0.3325, 0.7196], ["In", 0.2507, 0.4816, 0.8855], ["O", 0.9921, 0.6577, 0.6977], ["O", 0.3622, 0.3508, 0.6957], ["Hf", 0.617, 0.167, 0.9344], ["O", 0.4019, 0.6898, 0.9018], ["O", 0.5324, 0.5317, 0.9586], ["Hf", 0.9742, 0.3013, 0.936], ["O", 0.8218, 0.6288, 0.9612], ["O", 0.6807, 0.3443, 0.7436], ["In", 0.1715, 0.1738, 0.7079], ["O", 0.1541, 0.4832, 0.6933], ["O", 0.1696, 0.8161, 0.9615], ["O", 0.9673, 0.8381, 0.8557], ["O", 0.47, 0.9879, 0.6412], ["In", 0.1782, 0.6768, 0.7152], ["O", 0.264, 0.4668, 0.7954], ["O", 0.4971, 0.0108, 0.9619], ["O", 0.7876, 0.5002, 0.854], ["In", 0.4452, 0.5522, 0.8218], ["In", 0.6727, 0.6674, 0.6677], ["In", 0.3325, 0.4862, 0.7528], ["Hf", 0.7002, 0.6818, 0.7774], ["In", 0.3246, 0.4971, 0.6679], ["O", 0.1438, 0.3052, 0.7419], ["In", 0.8156, 0.6653, 0.8805], ["O", 0.2755, 0.9198, 0.8563], ["O", 0.289, 0.8551, 0.7982], ["O", 0.1667, 0.9954, 0.6944], ["In", 0.0047, 0.6622, 0.9378], ["In", 0.1762, 0.18, 0.7757], ["O", 0.1988, 0.774, 0.9048], ["Hf", 0.5192, 0.9183, 0.7916], ["O", 0.7781, 0.2097, 0.9066], ["O", 0.5354, 0.9498, 0.7498], ["O", 0.6357, 0.6022, 0.9064], ["O", 0.5651, 0.2964, 0.911], ["Hf", 0.5317, 0.3754, 0.7266], ["O", 0.1612, 0.834, 0.6397], ["O", 0.0014, 0.3769, 0.8392], ["O", 0.6116, 0.5182, 0.8062], ["Hf", 0.491, 0.844, 0.6623], ["O", 0.2764, 0.6343, 0.8495], ["O", 0.6313, 0.9637, 0.696], ["In", 0.1949, 0.1899, 0.9372]]}, "structure_after_r2scan": {"lattice_angstrom": [[9.567, 5.524, 0.0], [-9.567, 5.524, 0.0], [0.0, 0.0, 46.607]], "sites_fractional": [["Ga", 0.9986, 0.5021, 0.601], ["Ga", 0.1638, 0.8325, 0.6019], ["Ga", 0.0011, 0.9996, 0.6031], ["Ga", 0.1684, 0.3338, 0.6012], ["Ga", 0.3316, 0.6657, 0.6011], ["Ga", 0.331, 0.1649, 0.6016], ["Ga", 0.4994, 0.5019, 0.602], ["Ga", 0.6681, 0.8352, 0.6012], ["Ga", 0.4968, 0.0042, 0.6008], ["Ga", 0.6709, 0.3369, 0.6025], ["Ga", 0.8332, 0.6677, 0.6032], ["Ga", 0.8306, 0.1619, 0.6013], ["N", 0.1669, 0.6673, 0.5881], ["N", 0.3305, 1.0, 0.5874], ["N", 0.1674, 0.1675, 0.5881], ["N", 0.3344, 0.5012, 0.5877], ["N", 0.5002, 0.8362, 0.5886], ["N", 0.5002, 0.3343, 0.5892], ["N", 0.6659, 0.6676, 0.5887], ["N", 0.8334, 0.9984, 0.5877], ["N", 0.6663, 0.1681, 0.5884], ["N", 0.8331, 0.5027, 0.5878], ["N", 0.9981, 0.8318, 0.5883], ["N", 0.9988, 0.3325, 0.5885], ["Ga", 0.1666, 0.6671, 0.5463], ["Ga", 0.3326, 0.9999, 0.546], ["Ga", 0.1666, 0.1664, 0.5465], ["Ga", 0.3336, 0.5, 0.5461], ["Ga", 0.5003, 0.8339, 0.5464], ["Ga", 0.5001, 0.3334, 0.5468], ["Ga", 0.6671, 0.6668, 0.5466], ["Ga", 0.8339, 0.9998, 0.5462], ["Ga", 0.6668, 0.1672, 0.5464], ["Ga", 0.8332, 0.5008, 0.5463], ["Ga", 0.9994, 0.833, 0.5467], ["Ga", 0.9999, 0.3333, 0.5465], ["N", 0.0, 0.5, 0.5325], ["N", 0.1667, 0.8333, 0.5325], ["N", 0.0, 0.0, 0.5325], ["N", 0.1667, 0.3333, 0.5325], ["N", 0.3333, 0.6667, 0.5325], ["N", 0.3333, 0.1667, 0.5325], ["N", 0.5, 0.5, 0.5325], ["N", 0.6667, 0.8333, 0.5325], ["N", 0.5, 0.0, 0.5325], ["N", 0.6667, 0.3333, 0.5325], ["N", 0.8333, 0.6667, 0.5325], ["N", 0.8333, 0.1667, 0.5325], ["Ga", 0.0, 0.5, 0.4906], ["Ga", 0.1667, 0.8333, 0.4906], ["Ga", 0.0, 0.0, 0.4906], ["Ga", 0.1667, 0.3333, 0.4906], ["Ga", 0.3333, 0.6667, 0.4906], ["Ga", 0.3333, 0.1667, 0.4906], ["Ga", 0.5, 0.5, 0.4906], ["Ga", 0.6667, 0.8333, 0.4906], ["Ga", 0.5, 0.0, 0.4906], ["Ga", 0.6667, 0.3333, 0.4906], ["Ga", 0.8333, 0.6667, 0.4906], ["Ga", 0.8333, 0.1667, 0.4906], ["N", 0.1667, 0.6667, 0.4768], ["N", 0.3333, 1.0, 0.4768], ["N", 0.1667, 0.1667, 0.4768], ["N", 0.3333, 0.5, 0.4768], ["N", 0.5, 0.8333, 0.4768], ["N", 0.5, 0.3333, 0.4768], ["N", 0.6667, 0.6667, 0.4768], ["N", 0.8333, 1.0, 0.4768], ["N", 0.6667, 0.1667, 0.4768], ["N", 0.8333, 0.5, 0.4768], ["N", 0.0, 0.8333, 0.4768], ["N", 1.0, 0.3333, 0.4768], ["Ga", 0.1667, 0.6667, 0.4348], ["Ga", 0.3333, 1.0, 0.4348], ["Ga", 0.1667, 0.1667, 0.4348], ["Ga", 0.3333, 0.5, 0.4348], ["Ga", 0.5, 0.8333, 0.4348], ["Ga", 0.5, 0.3333, 0.4348], ["Ga", 0.6667, 0.6667, 0.4348], ["Ga", 0.8333, 1.0, 0.4348], ["Ga", 0.6667, 0.1667, 0.4348], ["Ga", 0.8333, 0.5, 0.4348], ["Ga", 0.0, 0.8333, 0.4348], ["Ga", 1.0, 0.3333, 0.4348], ["N", 0.0, 0.5, 0.4211], ["N", 0.1667, 0.8333, 0.4211], ["N", 0.0, 0.0, 0.4211], ["N", 0.1667, 0.3333, 0.4211], ["N", 0.3333, 0.6667, 0.4211], ["N", 0.3333, 0.1667, 0.4211], ["N", 0.5, 0.5, 0.4211], ["N", 0.6667, 0.8333, 0.4211], ["N", 0.5, 0.0, 0.4211], ["N", 0.6667, 0.3333, 0.4211], ["N", 0.8333, 0.6667, 0.4211], ["N", 0.8333, 0.1667, 0.4211], ["Ga", 0.0, 0.5, 0.3791], ["Ga", 0.1667, 0.8333, 0.3791], ["Ga", 0.0, 0.0, 0.3791], ["Ga", 0.1667, 0.3333, 0.3791], ["Ga", 0.3333, 0.6667, 0.3791], ["Ga", 0.3333, 0.1667, 0.3791], ["Ga", 0.5, 0.5, 0.3791], ["Ga", 0.6667, 0.8333, 0.3791], ["Ga", 0.5, 0.0, 0.3791], ["Ga", 0.6667, 0.3333, 0.3791], ["Ga", 0.8333, 0.6667, 0.3791], ["Ga", 0.8333, 0.1667, 0.3791], ["N", 0.1667, 0.6667, 0.3654], ["N", 0.3333, 1.0, 0.3654], ["N", 0.1667, 0.1667, 0.3654], ["N", 0.3333, 0.5, 0.3654], ["N", 0.5, 0.8333, 0.3654], ["N", 0.5, 0.3333, 0.3654], ["N", 0.6667, 0.6667, 0.3654], ["N", 0.8333, 1.0, 0.3654], ["N", 0.6667, 0.1667, 0.3654], ["N", 0.8333, 0.5, 0.3654], ["N", 0.0, 0.8333, 0.3654], ["N", 1.0, 0.3333, 0.3654], ["H", 0.3333, 1.0, 0.3435], ["H", 0.1667, 0.1667, 0.3435], ["H", 0.3333, 0.5, 0.3435], ["H", 0.5, 0.8333, 0.3435], ["H", 0.6667, 0.6667, 0.3435], ["H", 0.6667, 0.1667, 0.3435], ["H", 0.8333, 0.5, 0.3435], ["H", 0.0, 0.8333, 0.3435], ["H", 1.0, 0.3333, 0.3435], ["Ga", 0.001, 0.4977, 0.9991], ["Ga", 0.1663, 0.832, 0.001], ["Ga", 0.0048, 0.0013, 0.0002], ["Ga", 0.162, 0.3307, 0.0007], ["Ga", 0.3388, 0.6669, 0.999], ["Ga", 0.3352, 0.1683, 0.9985], ["Ga", 0.5018, 0.5008, 0.9994], ["Ga", 0.6699, 0.8337, 0.9993], ["Ga", 0.4984, 0.0, 0.0021], ["Ga", 0.6679, 0.3332, 0.0026], ["Ga", 0.8317, 0.6631, 0.0005], ["Ga", 0.8272, 0.1658, 0.0001], ["N", 0.1701, 0.6639, 0.0132], ["N", 0.3314, 0.9999, 0.0141], ["N", 0.1693, 0.1682, 0.0141], ["N", 0.3336, 0.4985, 0.0126], ["N", 0.5035, 0.8341, 0.0136], ["N", 0.5016, 0.3361, 0.0139], ["N", 0.6672, 0.6671, 0.0138], ["N", 0.8348, 0.0015, 0.0128], ["N", 0.6637, 0.1653, 0.0152], ["N", 0.8366, 0.4993, 0.0143], ["N", 0.9984, 0.8303, 0.0138], ["N", 0.9955, 0.3308, 0.0141], ["Ga", 0.1672, 0.6658, 0.0552], ["Ga", 0.3328, 0.0006, 0.0557], ["Ga", 0.1674, 0.167, 0.0556], ["Ga", 0.3335, 0.4999, 0.0552], ["Ga", 0.5006, 0.8332, 0.0556], ["Ga", 0.4994, 0.3337, 0.0556], ["Ga", 0.6668, 0.6667, 0.0556], ["Ga", 0.8336, 0.0003, 0.0552], ["Ga", 0.6666, 0.1665, 0.0565], ["Ga", 0.8345, 0.5003, 0.0559], ["Ga", 0.9996, 0.8329, 0.0556], ["Ga", 0.9992, 0.3332, 0.0557], ["N", 0.0, 0.5, 0.0695], ["N", 0.1667, 0.8333, 0.0695], ["N", 0.0, 0.0, 0.0695], ["N", 0.1667, 0.3333, 0.0695], ["N", 0.3333, 0.6667, 0.0695], ["N", 0.3333, 0.1667, 0.0695], ["N", 0.5, 0.5, 0.0695], ["N", 0.6667, 0.8333, 0.0695], ["N", 0.5, 0.0, 0.0695], ["N", 0.6667, 0.3333, 0.0695], ["N", 0.8333, 0.6667, 0.0695], ["N", 0.8333, 0.1667, 0.0695], ["Ga", 0.0, 0.5, 0.1114], ["Ga", 0.1667, 0.8333, 0.1114], ["Ga", 0.0, 0.0, 0.1114], ["Ga", 0.1667, 0.3333, 0.1114], ["Ga", 0.3333, 0.6667, 0.1114], ["Ga", 0.3333, 0.1667, 0.1114], ["Ga", 0.5, 0.5, 0.1114], ["Ga", 0.6667, 0.8333, 0.1114], ["Ga", 0.5, 0.0, 0.1114], ["Ga", 0.6667, 0.3333, 0.1114], ["Ga", 0.8333, 0.6667, 0.1114], ["Ga", 0.8333, 0.1667, 0.1114], ["N", 0.1667, 0.6667, 0.1252], ["N", 0.3333, 1.0, 0.1252], ["N", 0.1667, 0.1667, 0.1252], ["N", 0.3333, 0.5, 0.1252], ["N", 0.5, 0.8333, 0.1252], ["N", 0.5, 0.3333, 0.1252], ["N", 0.6667, 0.6667, 0.1252], ["N", 0.8333, 1.0, 0.1252], ["N", 0.6667, 0.1667, 0.1252], ["N", 0.8333, 0.5, 0.1252], ["N", 0.0, 0.8333, 0.1252], ["N", 1.0, 0.3333, 0.1252], ["Ga", 0.1667, 0.6667, 0.1672], ["Ga", 0.3333, 1.0, 0.1672], ["Ga", 0.1667, 0.1667, 0.1672], ["Ga", 0.3333, 0.5, 0.1672], ["Ga", 0.5, 0.8333, 0.1672], ["Ga", 0.5, 0.3333, 0.1672], ["Ga", 0.6667, 0.6667, 0.1672], ["Ga", 0.8333, 1.0, 0.1672], ["Ga", 0.6667, 0.1667, 0.1672], ["Ga", 0.8333, 0.5, 0.1672], ["Ga", 0.0, 0.8333, 0.1672], ["Ga", 1.0, 0.3333, 0.1672], ["N", 0.0, 0.5, 0.1809], ["N", 0.1667, 0.8333, 0.1809], ["N", 0.0, 0.0, 0.1809], ["N", 0.1667, 0.3333, 0.1809], ["N", 0.3333, 0.6667, 0.1809], ["N", 0.3333, 0.1667, 0.1809], ["N", 0.5, 0.5, 0.1809], ["N", 0.6667, 0.8333, 0.1809], ["N", 0.5, 0.0, 0.1809], ["N", 0.6667, 0.3333, 0.1809], ["N", 0.8333, 0.6667, 0.1809], ["N", 0.8333, 0.1667, 0.1809], ["Ga", 0.0, 0.5, 0.2229], ["Ga", 0.1667, 0.8333, 0.2229], ["Ga", 0.0, 0.0, 0.2229], ["Ga", 0.1667, 0.3333, 0.2229], ["Ga", 0.3333, 0.6667, 0.2229], ["Ga", 0.3333, 0.1667, 0.2229], ["Ga", 0.5, 0.5, 0.2229], ["Ga", 0.6667, 0.8333, 0.2229], ["Ga", 0.5, 0.0, 0.2229], ["Ga", 0.6667, 0.3333, 0.2229], ["Ga", 0.8333, 0.6667, 0.2229], ["Ga", 0.8333, 0.1667, 0.2229], ["N", 0.1667, 0.6667, 0.2366], ["N", 0.3333, 1.0, 0.2366], ["N", 0.1667, 0.1667, 0.2366], ["N", 0.3333, 0.5, 0.2366], ["N", 0.5, 0.8333, 0.2366], ["N", 0.5, 0.3333, 0.2366], ["N", 0.6667, 0.6667, 0.2366], ["N", 0.8333, 1.0, 0.2366], ["N", 0.6667, 0.1667, 0.2366], ["N", 0.8333, 0.5, 0.2366], ["N", 0.0, 0.8333, 0.2366], ["N", 1.0, 0.3333, 0.2366], ["H", 0.3333, 1.0, 0.2585], ["H", 0.1667, 0.1667, 0.2585], ["H", 0.3333, 0.5, 0.2585], ["H", 0.5, 0.8333, 0.2585], ["H", 0.6667, 0.6667, 0.2585], ["H", 0.6667, 0.1667, 0.2585], ["H", 0.8333, 0.5, 0.2585], ["H", 0.0, 0.8333, 0.2585], ["H", 1.0, 0.3333, 0.2585], ["Hf", 0.5353, 0.685, 0.932], ["Hf", 0.3387, 0.0463, 0.8236], ["O", 0.8776, 0.8323, 0.7935], ["O", 0.5214, 0.5319, 0.7493], ["O", 0.4989, 0.9817, 0.9048], ["O", 0.8167, 0.8389, 0.6945], ["O", 0.8413, 0.0599, 0.8508], ["O", 0.6917, 0.8759, 0.9041], ["O", 0.3826, 0.6891, 0.9594], ["O", 0.0086, 0.6157, 0.7962], ["In", 0.1275, 0.5445, 0.8161], ["In", 0.3405, 0.8358, 0.9396], ["O", 0.9867, 0.1445, 0.9177], ["O", 0.3597, 0.435, 0.8583], ["O", 0.523, 0.7334, 0.7966], ["O", 0.811, 0.6214, 0.7603], ["O", 0.0043, 0.1867, 0.692], ["O", 0.9451, 0.8081, 0.9134], ["O", 0.6785, 0.3472, 0.6419], ["In", 0.9836, 0.8353, 0.7136], ["O", 0.8474, 0.3317, 0.6926], ["Hf", 0.847, 0.4664, 0.7648], ["O", 0.0259, 0.0041, 0.9615], ["O", 0.1606, 0.0244, 0.8047], ["O", 0.3385, 0.6853, 0.7394], ["O", 0.6871, 0.8245, 0.749], ["In", 0.8466, 0.0233, 0.7621], ["O", 0.988, 0.147, 0.7989], ["O", 0.2295, 0.1157, 0.8972], ["In", 0.504, 0.3273, 0.662], ["Hf", 0.6872, 0.0253, 0.8797], ["O", 0.8145, 0.6535, 0.6425], ["O", 0.4971, 0.6867, 0.6897], ["O", 0.7794, 0.3411, 0.7992], ["O", 0.682, 0.8269, 0.9592], ["O", 0.1251, 0.3152, 0.9619], ["Hf", 0.2968, 0.9831, 0.6663], ["O", 0.5161, 0.0957, 0.8056], ["O", 0.4947, 0.5022, 0.6429], ["O", 0.8264, 0.1815, 0.7418], ["In", 0.8664, 0.9368, 0.9323], ["O", 0.3389, 0.2359, 0.75], ["O", 0.175, 0.3518, 0.6407], ["O", 0.8301, 0.1489, 0.6409], ["O", 0.1126, 0.8073, 0.7452], ["In", 0.4047, 0.3017, 0.8849], ["O", 0.9989, 0.4857, 0.9591], ["O", 0.0239, 0.0239, 0.7438], ["Hf", 0.5367, 0.8194, 0.7246], ["O", 0.4401, 0.2368, 0.8433], ["O", 0.7152, 0.0258, 0.7956], ["O", 0.4894, 0.1892, 0.6982], ["In", 0.8605, 0.0044, 0.6657], ["O", 0.8387, 0.5214, 0.9103], ["O", 0.3225, 0.3875, 0.9149], ["In", 0.6373, 0.3646, 0.8262], ["O", 0.7955, 0.175, 0.9607], ["In", 0.6543, 0.1628, 0.7146], ["Hf", 0.3618, 0.8126, 0.8742], ["Hf", 0.8289, 0.2007, 0.8211], ["O", 0.6603, 0.3258, 0.9626], ["O", 0.0161, 0.4916, 0.745], ["Hf", 0.0752, 0.8126, 0.7848], ["O", 0.0459, 0.4303, 0.9009], ["O", 0.0082, 0.0021, 0.6412], ["O", 0.712, 0.2065, 0.853], ["In", 0.8449, 0.5102, 0.6681], ["O", 0.342, 0.1552, 0.6417], ["O", 0.346, 0.8437, 0.6902], ["In", 0.9921, 0.33, 0.6577], ["In", 0.9413, 0.973, 0.828], ["O", 0.6493, 0.4907, 0.6927], ["O", 0.3528, 0.6721, 0.6407], ["O", 0.5349, 0.9061, 0.8512], ["O", 0.3489, 0.1849, 0.9601], ["O", 0.9904, 0.4989, 0.6404], ["In", 0.8641, 0.3916, 0.8776], ["Hf", 0.6589, 0.4757, 0.9371], ["O", 0.6634, 0.84, 0.6424], ["In", 0.1248, 0.9128, 0.8877], ["Hf", 0.9936, 0.33, 0.7205], ["In", 0.2427, 0.4786, 0.8874], ["O", 0.9864, 0.6605, 0.6972], ["O", 0.3608, 0.3539, 0.6951], ["Hf", 0.6108, 0.1646, 0.9351], ["O", 0.3944, 0.6871, 0.9024], ["O", 0.5305, 0.5291, 0.9591], ["Hf", 0.9695, 0.3003, 0.9369], ["O", 0.8201, 0.6288, 0.9613], ["O", 0.6699, 0.3361, 0.7426], ["In", 0.1777, 0.176, 0.7102], ["O", 0.1524, 0.4865, 0.6939], ["O", 0.1676, 0.8127, 0.9618], ["O", 0.9628, 0.8387, 0.8554], ["O", 0.4759, 0.9944, 0.641], ["In", 0.1688, 0.6775, 0.7141], ["O", 0.2517, 0.4702, 0.7969], ["O", 0.4949, 0.0067, 0.9622], ["O", 0.7852, 0.5031, 0.8543], ["In", 0.4285, 0.5662, 0.825], ["In", 0.6709, 0.67, 0.6687], ["In", 0.3213, 0.5053, 0.7549], ["Hf", 0.6794, 0.6756, 0.778], ["In", 0.3239, 0.5001, 0.6683], ["O", 0.1487, 0.3163, 0.7433], ["In", 0.8101, 0.6667, 0.8808], ["O", 0.2763, 0.9242, 0.857], ["O", 0.277, 0.8599, 0.7983], ["O", 0.1685, 0.9969, 0.6951], ["In", 0.0023, 0.6614, 0.9377], ["In", 0.1641, 0.1783, 0.7754], ["O", 0.1929, 0.7733, 0.9048], ["Hf", 0.5059, 0.9214, 0.7908], ["O", 0.7721, 0.2072, 0.9074], ["O", 0.5273, 0.9653, 0.7496], ["O", 0.6281, 0.5968, 0.9062], ["O", 0.5615, 0.2952, 0.9111], ["Hf", 0.5144, 0.3635, 0.7264], ["O", 0.1748, 0.844, 0.6408], ["O", 0.9889, 0.3754, 0.8393], ["O", 0.5973, 0.5286, 0.8099], ["Hf", 0.4921, 0.8464, 0.6607], ["O", 0.2751, 0.637, 0.8487], ["O", 0.6344, 0.9747, 0.6946], ["In", 0.191, 0.1883, 0.9377]]}, "definitions": "The barrier for holes is the channel's valence edge less the insulator's, and that for electrons is the insulator's conduction edge less the channel's. By our own rule, the glass's valence edge passes over one filled level for every 20 anions, which in oxides usually puts it 0.2 to 0.7 eV under the highest, and with nitrogen can put it further. Its conduction edge passes over up to as many empty levels that are spread over fewer than ten atoms.", "run_times": ["r²SCAN and HSE06 on the channel's crystal (4 atoms): 11 s on 16 vCPUs (Intel Xeon).", "melt, quench and vibrations of the glass with PET-MAD, 6 runs (108 atoms): 2,536 to 2,999 s each on 4 vCPUs (AMD EPYC).", "r²SCAN relaxation of the glass in the DFT code, 6 runs (108 atoms): 179 to 828 s each on 16 vCPUs (AMD EPYC, Intel Xeon).", "levels of the glass in the DFT code, once with HSE06 and twice with dielectric-dependent PBE0, 6 runs (108 atoms): 444 to 986 s each on 16 vCPUs (AMD EPYC, Intel Xeon).", "melt and quench of the insulator on the channel with PET-MAD, 10 runs (293 atoms): 1,024 to 2,036 s each on 16 vCPUs (AMD EPYC, Intel Xeon).", "r²SCAN relaxation of the stack in the DFT code, 10 runs (383 atoms): 410 to 1,141 s each on 16 vCPUs (AMD EPYC, Intel Xeon)."]}